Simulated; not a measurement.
{"formula": "PtCuAl", "space_group": "Fdd2", "property": "relaxed structure and formation energy", "method": {"name": "r²SCAN", "program": "our DFT code", "known_error": "On alloys and other crystals with few anions or none in our tests, it missed measured formation enthalpies by 0.05 eV per atom and volumes by 1.5% on average. Its competing phases and elements may have used any of our builds. Put on one zero, their energies agreed within 0.13 meV per atom in nine of ten, but about one magnetic run in fifty ended in another state."}, "notes": ["A learned potential took the relaxation's first steps, and DFT finished it. No distortion of lower symmetry was looked for, except any that an order of spins or orbitals brings, so the crystal may be unstable against one.", "The values with spin–orbit coupling rest on a further run, with no atom moved. All the others leave it out. In our tests on six compounds, our DFT code and VASP differed by 0.01 eV per atom on average in the coupling's effect on the formation energy.", "The hull is built from a list of measured and predicted phases of these elements, in the same method. Most of those were relaxed by a learned potential and then loosely by DFT, which in a few left the potential's cell as it was.", "In our tests the cohesive energies of 22 transition metals missed by 0.4 eV per atom on average, and a compound carries its elements' errors in proportion.", "The states at the Fermi level are averaged over about 0.1 eV.", "The formation energy is relative to fcc Pt, fcc Cu and fcc Al.", "Our list of phases has no other structure of this formula, so none was compared."], "structure": {"cell": {"a": 4.696, "b": 8.809, "c": 7.837}, "sites": [["Pt", "8a", 0, 0, 0], ["Cu", "8a", 0, 0, 0.3355], ["Al", "8a", 0, 0, 0.6662]], "relaxed_in": "r²SCAN", "before_relaxation": {"source": "a calculated one from the Alexandria database", "space_group": "Fdd2", "cell": {"a": 4.742, "b": 8.875, "c": 7.92}, "sites": [["Pt", "8a", 0, 0, 0], ["Cu", "8a", 0, 0, 0.3362], ["Al", "8a", 0, 0, 0.6667]]}}, "values": {"formation_energy_eV_per_atom": -0.665, "energy_above_hull_meV_per_atom": 75, "cohesive_energy_eV_per_atom": 5.05, "band_gap_eV": 0.0, "states_at_fermi_level_per_eV_per_atom": 0.2, "unenhanced_sommerfeld_coefficient_mJ_per_K2_per_mol_of_atoms": 0.47, "density_g_per_cm3": 11.7, "volume_Å3_per_atom": 13.51, "magnetic_order": "none", "formation_energy_with_spin_orbit_eV_per_atom": -0.645, "band_gap_with_spin_orbit_eV": 0.0, "states_at_fermi_level_with_spin_orbit_per_eV_per_atom": 0.2, "dimensions_of_bonding": 3, "is_polar": true, "nearest_neighbours_Å": {"Cu–Al": 2.57, "Pt–Al": 2.58}, "neighbours": {"Pt": "5 Al (2 at 2.58, 1 at 2.62 and 2 at 2.69 Å) and 5 Cu (2 at 2.58, 1 at 2.63 and 2 at 2.68 Å)", "Cu": "5 Al (2 at 2.57, 1 at 2.59 and 2 at 2.70 Å) and 5 Pt (2 at 2.58, 1 at 2.63 and 2 at 2.68 Å)", "Al": "5 Cu (2 at 2.57, 1 at 2.59 and 2 at 2.70 Å) and 5 Pt (2 at 2.58, 1 at 2.62 and 2 at 2.69 Å)"}, "shortest_distances_of_other_pairs_Å": {"Pt–Pt": 3.17, "Cu–Cu": 3.17, "Al–Al": 3.17}, "lowest_mixture_of_other_formulas": [{"formula": "PtAl", "space_group": "P2_13", "share_of_atoms": 0.667, "formation_energy_eV_per_atom": -1.11, "structure_is_from": "the Materials Project"}, {"formula": "Cu", "share_of_atoms": 0.333}], "energy_above_that_mixture_meV_per_atom": 75}, "notes_on_the_results": {"notes": ["No lower state came from starting with parallel spins."]}, "run_times": {"relaxation_and_ground_state": ["The learned potential PET-MAD, first guess at the structure, which DFT may not use (6 atoms): 12 s on 4 vCPUs (AMD EPYC).", "Our DFT code, r²SCAN single point, 5 runs (6 atoms): from 13 s (5×5×5 k-mesh, spin-polarised) to 24 s (1,215 k-points) on 4 vCPUs (Intel Xeon), summing to 86 s.", "Our DFT code, r²SCAN relaxation (6 atoms, 8×8×8 k-mesh, 5 steps): 24 s on 4 vCPUs (Intel Xeon).", "Our DFT code, r²SCAN single point with band energies (6 atoms, 576 k-points, bands at 450 k-points): 18 s on 16 vCPUs (Intel Xeon).", "Our DFT code, r²SCAN single point with density of states (6 atoms, 256 k-points, 2,048-point k-mesh for the density of states): 30 s on 4 vCPUs (Intel Xeon).", "Our DFT code, r²SCAN+SOC single point with density of states (6 atoms, 256 k-points, 2,048-point k-mesh for the density of states): 32 s on 16 vCPUs (Intel Xeon).", "Together these used 23 vCPU-minutes."]}}